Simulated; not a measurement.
{"formula": "Nb3WSe2S6", "space_group": "Imm2", "property": "surface energy and work function", "of": {"face": "(0 1 0)", "terminations": ["Se, with S at 0.20 Å beneath it as cut", "2 S, with NbW at 1.52 Å beneath it as cut"]}, "method": {"name": "r²SCAN+rVV10 on a slab", "program": "dft", "known_error": "In our r²SCAN tests on four faces of Fe and Ni, work functions were 0.25 to 1.0 eV too low, and Fe's mean surface energy matched measurement; other magnets' are untested."}, "notes": ["The slab was started in the crystal's magnetic order, and no other was tried at the face.", "The surface stress is rough: in our test on one face of a metal, it went from 0.8 to 1.9 N/m with the mesh and the thickness.", "Layers, chains or molecules can stay where the learned potential left them, with forces under the limit, so the outer atoms' moves are unsure.", "The moments are sizes, for each element's outermost atoms, however deep those lie. Each is within a sphere whose radius is about 0.4 of its atom's shortest bond, so a change in that bond at the face changes the value by that alone.", "The cut breaks no bond between nearest neighbours.", "The slab's two sides differ, so its energy and stress are their means, and any pair of numbers is in the order of the terminations.", "The slab is bare and stoichiometric. A learned potential (PET-OMat) chose its cut and starting positions, from which r²SCAN+rVV10 relaxed it, with its middle held. A reconstruction may have been missed, and no other thickness was tried.", "The values leave out spin–orbit coupling.", "The remaining notes are on the crystal's structure and ground state.", "r²SCAN+rVV10 can give a metal moments that are too large, or that the real one lacks, and can choose the wrong order."], "caution": "The crystal's structure or ground state is in some doubt; see the notes after the results.", "structure": {"cell": {"a": 3.333, "b": 24.725, "c": 5.774}, "sites": [["Nb", "2a", 0, 0, 0], ["Nb", "4d", 0, 0.2498, -0.0036], ["W", "2b", 0, 0.5, 0.9914], ["Se", "4d", 0, 0.1798, 0.3302], ["S", "4d", 0, 0.0609, 0.656], ["S", "4d", 0, 0.3122, 0.3293], ["S", "4d", 0, 0.4378, 0.6675]], "relaxed_in": "r²SCAN+rVV10", "starting_structure": "a calculated one, made by putting other elements into a structure from the Materials Project or the Crystallography Open Database and relaxing it with the learned potential PET-OMat", "slab": {"atoms": 12, "thickness_A": 12.4, "surface_cell": {"a": 3.33, "b": 5.77, "gamma": 90.0}}}, "values": {"mean_surface_energy_J_per_m2": 0.2, "cleavage_energy_meV_per_A2": 24.7, "work_function_eV": [5.8, 6.16], "mean_tensile_surface_stress_averaged_over_directions_N_per_m": 0.0, "outer_atoms_move_out_from_slab_middle_A": [{"Se": 0.01}, {"S": 0.0}], "moment_within_spheres_of_topmost_atoms_μB": [{"Nb": 0.45}, {"Nb": 0.01}], "their_moment_within_spheres_in_the_crystal_μB": [{"Nb": 0.47}, {"Nb": 0.02}]}, "ground_state": {"method": "r²SCAN+rVV10", "program": "dft", "energy_above_hull_meV_per_atom": 29, "magnetic_order": "ferromagnetic", "kind_of_order_is_decided_in_this_method": false}, "notes_on_the_results": {"notes": ["The remaining notes are on the crystal's structure and ground state.", "The magnetic order is undecided, since the lowest states are too close to rank with confidence."]}, "run_times": {"this_property": ["The learned potential PET-OMat, first guess at the structure, which DFT may not use (12 atoms): 7 s on 4 vCPUs (Intel Xeon).", "The learned potential PET-OMat, screening and relaxations of candidate slabs (at most 96 atoms, 15 faces): 3.0 min on 16 vCPUs (Intel Xeon).", "r²SCAN+rVV10 relaxation in a fixed cell (12 atoms, 77 k-points, spin-polarised, cell with vacuum, 4 steps): 32 s on 16 vCPUs (Intel Xeon).", "r²SCAN+rVV10 single point, 2 runs (12 atoms, spin-polarised): 37 s (170 k-points, cell with vacuum) and 3.2 min (1,020 k-points) on 16 vCPUs (Intel Xeon).", "Together these used 2.0 vCPU-hours."]}}